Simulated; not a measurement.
{"formula": "Rb2Ag2TiSe4", "space_group": "C222", "property": "Bader charges", "method": {"name": "r²SCAN+rVV10, with Bader's analysis of the density", "program": "our DFT code", "known_error": "In our tests on over 100 crystals, our DFT code's and VASP's mean charges of an element differed by 0.01 e in the median, and by about 0.3 e at most, in perchlorates, where our DFT code's match a calculation with all the electrons."}, "notes": ["A Bader charge is not an oxidation state: in a salt it's usually smaller, and in an alloy it also counts how the atoms share the space.", "Our own script averages the atoms' charges, and gives any maximum of the density on a bond between two like atoms of a non-metal or metalloid to those atoms.", "The remaining notes are on the crystal's structure and ground state.", "r²SCAN+rVV10 puts Cu's and Ag's filled d levels too high, so such a compound's gap is typically 0.6 to 1.1 eV too narrow, and can close."], "values": {"mean_charges_e": {"Rb": 0.82, "Ag": 0.21, "Ti": 1.63, "Se": -0.92}, "mean_basin_volumes_Å3": {"Rb": 28.4, "Ag": 23.0, "Ti": 10.7, "Se": 35.3}}, "structure": {"cell": {"a": 6.137, "b": 13.607, "c": 6.1}, "sites": [["Rb", "4k", 0.25, 0.25, 0.268], ["Ag", "2a", 0, 0, 0], ["Ag", "2c", 0.5, 0, 0.5], ["Ti", "2b", 0, 0.5, 0], ["Se", "8l", 0.2229, 0.3913, 0.7781]], "relaxed_in": "r²SCAN+rVV10", "starting_structure": "a calculated one, made by putting other elements into a structure from the Materials Project or the Crystallography Open Database and relaxing it with the learned potential PET-OMat"}, "ground_state": {"method": "r²SCAN+rVV10", "program": "our DFT code", "energy_above_hull_meV_per_atom": 0, "magnetic_order": "none"}, "run_times": {"this_property": ["Our DFT code, r²SCAN+rVV10 single point with Bader charges (9 atoms, 144 k-points): 85 s on 4 vCPUs (Intel Xeon)."]}}